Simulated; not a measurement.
{"formula": "SrNiPdAs2", "space_group": "I-4m2", "property": "plasma frequency and Fermi velocity", "method": {"name": "r²SCAN", "program": "The DFT code and BoltzTraP2 26.3.1", "known_error": "In our tests on 28 metals, its plasma frequencies missed the measured ones by 13% in the median and were mostly too high, most of all in the magnets Fe and FeSn, at 1.7 and 2.6 times the measured."}, "notes": ["BoltzTraP2 interpolated the bands from 180 irreducible k-points. The sums over the Fermi surface are at 300 K, without spin–orbit coupling. The plasma frequency is Drude's, unscreened. All electrons are taken to have one mean free path λ, which isn't calculated. Correlations that make electrons heavier are left out."], "values": {"plasma_frequency_eV": 4.64, "rms_fermi_velocity_1e5_m_per_s": 5.87, "resistivity_times_mean_free_path_1e-16_ohm_m2": 13.7, "lowest_plasma_frequency_eV": 4.18, "highest_plasma_frequency_eV": 5.45, "resistivity_times_mean_free_path_along_best_axis_1e-16_ohm_m2": 10.6, "resistivity_times_mean_free_path_along_worst_axis_1e-16_ohm_m2": 16.0}, "structure": {"cell": {"a": 4.284, "c": 10.262}, "sites": [["Sr", "2a", 0, 0, 0], ["Ni", "2c", 0, 0.5, 0.25], ["Pd", "2d", 0, 0.5, 0.75], ["As", "4e", 0, 0, 0.3694]], "relaxed_in": "r²SCAN", "starting_structure": "a calculated one from the Alexandria database"}, "ground_state": {"method": "r²SCAN", "program": "dft", "energy_above_hull_meV_per_atom": 54, "magnetic_order": "none"}, "notes_on_the_results": {"notes": ["The plasma frequency is 4.18 eV in the ab plane and 5.45 along c, with a root mean square of 4.64. On their own k-mesh, these sums have 0.45 states per eV and atom at the Fermi level.", "The resistivity times λ is 16.0 × 10⁻¹⁶ Ω m² in the ab plane and 10.6 along c, with a harmonic mean of 13.7."]}, "run_times": {"this_property": ["r²SCAN single point with band energies, 3 runs (5 atoms, 512 k-points): from 13 s (bands at 89 k-points) to 35 s (bands at 180 k-points) on 4 vCPUs, summing to 67 s.", "BoltzTraP2, band interpolation and Boltzmann transport, 2 runs (5 atoms, 5 bands): 9 s (89 irreducible k-points) and 10 s (180 irreducible k-points) on 4 vCPUs (AMD EPYC).", "Together these used 5.7 vCPU-minutes."]}}